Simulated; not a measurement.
{"formula": "CaC8O4F4·4H2O", "space_group": "P2_1/m", "property": "one free layer's structure and bands, and the energy to peel it off the crystal", "method": {"name": "r²SCAN+rVV10, with HSE06 for the gap that is marked so", "program": "dft", "known_error": "In our tests its exfoliation energies lay within the wide scatter of measurements for three crystals and 35% under the one measurement for a fourth, the gaps of 11 monolayers were on average a fifth narrower than tunnelling spectra give on a substrate (which itself narrows them), and the ionisation energies of three dichalcogenides were within 0.15 eV of the usual values on a substrate, so that with the narrow gaps their affinities came out 0.4 to 0.6 eV too large, while wide-gap BN's ionisation energy was 1.5 eV too small. Those tests were all without HSE06."}, "notes": ["Energies are for each Å² that the layer has in the crystal.", "The layers touch through hydrogen atoms and may be held by hydrogen bonds, which hold none of the crystals in our tests.", "The layer's values leave out spin–orbit coupling.", "The shortest contact between the crystal's layers is H–O.", "The layer was relaxed with about 14 Å of vacuum between its images, keeping its symmetry, and wasn't tested for distortions or unstable vibrations.", "The space group and the ground state are the bulk crystal's, as are the sizes of the errors in the later notes, though their warnings about the method hold for the layer too.", "The remaining notes are on the crystal's structure and ground state.", "The gap in r²SCAN+rVV10 is typically 20 to 30% too narrow, by our tests."], "caution": "Some of these results are doubtful; see the notes after them.", "values": {"exfoliation_energy_meV_per_Å2": null, "exfoliation_energy_without_relaxing_the_layer_meV_per_Å2": 88.7, "layer_band_gap_eV": null, "layer_spacing_in_the_crystal_Å": 6.61, "shortest_contact_between_layers_Å": 1.77}, "structure": {"free_layer": {"layer_group_in_its_standard_setting": "p2_1/m11", "cell": {"a": 4.197, "b": 20.752, "gamma": 90.0}, "columns": ["element", "x", "y", "height_Å"], "atoms": [["Ca", 0.8659, 0.75, -2.172], ["Ca", 0.1341, 0.25, 2.172], ["H", 0.4817, 0.7134, -4.419], ["H", 0.4817, 0.7866, -4.419], ["H", 0.0457, 0.6306, -3.264], ["H", 0.0457, 0.8694, -3.264], ["H", 0.368, 0.6527, -2.687], ["H", 0.368, 0.8473, -2.687], ["H", 0.3528, 0.7101, -0.273], ["H", 0.3528, 0.7899, -0.273], ["H", 0.6472, 0.2101, 0.273], ["H", 0.6472, 0.2899, 0.273], ["H", 0.632, 0.1527, 2.687], ["H", 0.632, 0.3473, 2.687], ["H", 0.9543, 0.1306, 3.264], ["H", 0.9543, 0.3694, 3.264], ["H", 0.5183, 0.2134, 4.419], ["H", 0.5183, 0.2866, 4.419], ["C", 0.9238, 0.515, -1.294], ["C", 0.9238, 0.985, -1.294], ["C", 0.1028, 0.0396, -1.021], ["C", 0.1028, 0.4604, -1.021], ["C", 0.6342, 0.6166, -0.591], ["C", 0.6342, 0.8834, -0.591], ["C", 0.816, 0.556, -0.288], ["C", 0.816, 0.944, -0.288], ["C", 0.184, 0.056, 0.288], ["C", 0.184, 0.444, 0.288], ["C", 0.3658, 0.1166, 0.591], ["C", 0.3658, 0.3834, 0.591], ["C", 0.8972, 0.5396, 1.021], ["C", 0.8972, 0.9604, 1.021], ["C", 0.0762, 0.015, 1.294], ["C", 0.0762, 0.485, 1.294], ["O", 0.6251, 0.75, -4.335], ["O", 0.1983, 0.6654, -3.32], ["O", 0.1983, 0.8346, -3.32], ["O", 0.6984, 0.6436, -1.714], ["O", 0.6984, 0.8564, -1.714], ["O", 0.326, 0.75, -0.827], ["O", 0.5607, 0.1373, -0.234], ["O", 0.5607, 0.3627, -0.234], ["O", 0.4393, 0.6373, 0.234], ["O", 0.4393, 0.8627, 0.234], ["O", 0.674, 0.25, 0.827], ["O", 0.3016, 0.1436, 1.714], ["O", 0.3016, 0.3564, 1.714], ["O", 0.8017, 0.1654, 3.32], ["O", 0.8017, 0.3346, 3.32], ["O", 0.3749, 0.25, 4.335], ["F", 0.8495, 0.5259, -2.577], ["F", 0.8495, 0.9741, -2.577], ["F", 0.1845, 0.0768, -2.041], ["F", 0.1845, 0.4232, -2.041], ["F", 0.8155, 0.5768, 2.041], ["F", 0.8155, 0.9232, 2.041], ["F", 0.1505, 0.0259, 2.577], ["F", 0.1505, 0.4741, 2.577]], "relaxed_in": "r²SCAN+rVV10"}, "bulk_crystal": {"cell": {"a": 3.582, "b": 22.436, "c": 6.624, "beta": 93.19}, "sites": [["Ca", "2e", 0.0755, 0.25, 0.4283], ["H", "4f", 0.0169, 0.2158, 0.8552], ["H", "4f", 0.3904, 0.6654, 0.3168], ["H", "4f", 0.4584, 0.6457, 0.542], ["H", "4f", 0.4229, 0.7154, 0.9065], ["C", "4f", 0.0345, 0.5617, 0.9615], ["C", "4f", 0.0721, 0.6273, 0.9193], ["C", "4f", 0.0792, 0.0409, 0.8538], ["C", "4f", 0.115, 0.5195, 0.8163], ["O", "2e", 0.1304, 0.25, 0.7909], ["O", "2e", 0.5503, 0.25, 0.1833], ["O", "4f", 0.0749, 0.1471, 0.2415], ["O", "4f", 0.2593, 0.6576, 0.0514], ["O", "4f", 0.4175, 0.6802, 0.4557], ["F", "4f", 0.1684, 0.0793, 0.71], ["F", "4f", 0.2439, 0.5366, 0.64]], "relaxed_in": "r²SCAN+rVV10", "starting_structure": "a measured one from the Crystallography Open Database"}}, "ground_state": {"method": "r²SCAN+rVV10", "program": "dft", "energy_above_hull_meV_per_atom": 215, "magnetic_order": "none"}, "notes_on_the_results": {"notes": ["As the free layer relaxes it breaks or forms bonds (Ca–O goes from 2.51 to 3.50 Å), so it's no longer the crystal's layer. The state of the free layer is in doubt, since its cell was still changing at our limit on its steps. So the relaxed layer's figures are unreliable, and none is given as a value. Its structure is given as its runs left it.", "The layer changes its shape when it's freed, with atoms moving by up to 2.5 Å.", "Where the edges lie is less sure than the gap, since other valleys may come close.", "In HSE06, by the DFT code, at the same positions and without spin–orbit coupling, the layer's gap is 3.96 eV, direct or nearly so. The crystal's gap in HSE06 is 4.56 eV."]}, "run_times": {"this_property": ["r²SCAN+rVV10 single point, 5 runs (58 atoms): from 6 s (28 k-points) to 25 s (12 k-points, cell with vacuum) on 16 vCPUs (AMD EPYC), summing to 75 s.", "r²SCAN+rVV10 relaxation in a fixed cell, 11 runs (58 atoms, 7 k-points, cell with vacuum): from 35 s (10 steps) to 72 s (17 steps) on 16 vCPUs (AMD EPYC), summing to 9.1 min.", "r²SCAN+rVV10 single point with band energies, 2 runs (58 atoms, 12 k-points, cell with vacuum): 29 s (bands at 10 k-points) and 56 s (bands at 22 k-points) on 16 vCPUs (AMD EPYC).", "HSE06 single point with band energies (58 atoms, 4 k-points, bands at 2 k-points, cell with vacuum): 46 s on 32 vCPUs (AMD EPYC).", "HSE06 single point with band energies (58 atoms, 15 k-points, bands at 4 k-points): 25 s on 16 vCPUs (AMD EPYC).", "Together these used 3.6 vCPU-hours."]}}